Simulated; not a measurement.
{"material": "amorphous Si₅₄Zr₁₈Ca₁₅B₁₃ oxide", "family": "silicate glasses and oxynitrides", "design": {"base": "Si", "second": "Zr", "second_percent": 18, "third": "B", "third_percent": 13, "fourth": "Ca", "fourth_percent": 15, "nitrogen": 0}, "nominal_atomic_percent": {"B": 4.67, "Ca": 5.39, "O": 64.09, "Si": 19.39, "Zr": 6.46}, "method": "One cell of this glass, which learned potentials quenched from the melt and DFT then relaxed. One cell's values scatter about the glass's. Springs kept the hot anions from pairing. So fast a quench leaves more disorder than a real glass has, and the composition may really crystallise or unmix. VASP then calculated the cells in r²SCAN+rVV10 at one k-point, without spin. A cell counts as relaxed if no force is over 0.15 eV/Å. A learned potential proposes how the ions follow a strain or a field, and directions in which it slides are pinned. That can leave one cell's modulus a fifth too high. The moduli are Voigt's averages, an upper bound. Neighbours are counted within 1.32 times the cation's usual distance to its three nearest anions, and their means are over the cations. The mean bond length averages each kind of bond's median. The formation energy is from the elements' crystals and molecules, whose runs had their own cutoff and k-meshes, with no correction. The electrons' responses are plain r²SCAN's. The spectrum is of independent electrons on a finer mesh, with the empty bands raised by HSE06's shift. Tauc's line is fitted where α is 30,000 to 200,000 per cm, and no gap is given where it ends well below the cells' lowest transitions. The index is at 633 nm, from ε∞ in a finite field, with that spectrum's dispersion.", "check_against_measurements": {"summary": "Against measurements on dense films and bulk glasses of oxides and oxynitrides, this method's mean error, and its root-mean-square error in a change, were: density 1% low and 5% (45 cases); Young's modulus 18% low and 21% (29 cases); index 1% high and 3% (34 cases); dielectric constant κ 3% low and 37% (76 cases); Tauc gap 13% low and 23% (31 cases, and 1 with no value). Over amorphous materials of all sorts, they were 1% high and 2% for 50 bond lengths, and 1% high and 13% for 53 coordination numbers. No formation energy or thermal conductivity was compared.", "properties": {"density": {"bar": "met", "least_change_taken_as_resolved": "12%"}, "Young's modulus": {"bar": "missed, with an error in a change of 21% (23% among films), against a bar of 11% and 64% for predicting no change", "least_change_taken_as_resolved": "26%"}, "refractive index": {"bar": "missed, with an error in a change of 4.1% among films, against a bar of 3.5% and 19% for predicting no change", "least_change_taken_as_resolved": "7%"}, "dielectric constant κ": {"bar": "missed, with an error in a change of 37% (45% among films), against a bar of 15% and 90% for predicting no change", "least_change_taken_as_resolved": "57%"}, "Tauc gap": {"bar": "missed, with an error in a change of 23%, against a bar of 9% and 39% for predicting no change", "least_change_taken_as_resolved": "26%"}, "mean bond length": {"bar": "missed, with an error in a change of 2.7% among films, against a bar of 2% and 22% for predicting no change", "least_change_taken_as_resolved": "4%"}, "mean coordination number": {"bar": "missed, with an error in a change of 13% (15% among films), against a bar of 10% and 69% for predicting no change", "least_change_taken_as_resolved": "17%"}}}, "atoms_in_the_cell": {"B": 4, "Ca": 5, "O": 63, "Si": 19, "Zr": 7}, "density_g_per_cm3": 2.898, "youngs_modulus_gpa": 78.334, "mean_coordination": 4.6, "mean_bond_length_angstrom": 1.884, "formation_energy_ev_per_atom": -3.123, "static_dielectric_constant": 7.232, "refractive_index": 1.638, "tauc_gap_ev": 5.603, "bulk_modulus_gpa": 60.172, "shear_modulus_gpa": 30.527, "electronic_dielectric_constant": 2.633, "hse06_gap_between_levels_at_gamma_ev": 5.41, "failures": [], "structure_from_the_learned_potential": {"cubic_cell_side_angstrom": 11.162, "positions_angstrom": {"B": [[5.948, 5.855, 0.731], [6.744, 10.898, 9.178], [0.029, 3.749, 7.751], [0.898, 6.169, 8.321]], "Ca": [[7.432, 2.871, 10.359], [2.942, 3.775, 7.295], [2.902, 5.799, 10.724], [4.1, 10.78, 6.834], [4.996, 7.276, 2.986]], "O": [[1.456, 5.761, 5.833], [4.474, 1.517, 10.629], [9.855, 6.698, 2.4], [1.963, 3.593, 2.539], [6.332, 5.415, 3.955], [9.31, 2.723, 0.107], [4.505, 8.712, 8.143], [5.476, 2.841, 3.117], [4.666, 6.091, 1.041], [10.978, 6.843, 7.775], [1.004, 4.785, 8.258], [7.187, 7.86, 3.966], [1.889, 10.374, 0.853], [7.751, 3.29, 6.173], [10.535, 0.498, 5.895], [9.114, 5.413, 4.966], [2.613, 10.392, 4.928], [0.701, 2.834, 6.753], [2.893, 7.821, 5.039], [3.533, 5.691, 3.923], [9.169, 8.15, 5.637], [8.043, 3.165, 2.431], [5.949, 0.885, 5.939], [6.531, 1.616, 1.018], [9.942, 2.888, 4.952], [4.823, 10.821, 1.471], [6.966, 6.362, 1.517], [6.628, 4.049, 8.593], [10.099, 4.473, 7.039], [9.814, 1.205, 2.239], [0.795, 9.603, 9.791], [3.088, 3.135, 4.879], [2.265, 2.329, 9.259], [10.56, 3.736, 2.17], [6.304, 10.757, 10.479], [6.966, 1.003, 8.68], [6.312, 6.861, 8.835], [0.951, 5.622, 1.208], [0.204, 10.495, 3.305], [0.959, 1.804, 4.304], [1.871, 6.884, 8.925], [10.395, 10.309, 0.721], [7.694, 10.145, 5.329], [2.136, 9.323, 7.147], [3.224, 10.925, 9.081], [3.207, 8.721, 2.414], [9.02, 10.0, 3.101], [6.329, 5.091, 10.788], [1.104, 3.458, 0.019], [7.154, 0.891, 3.541], [5.077, 3.906, 6.36], [4.313, 1.807, 7.933], [10.839, 2.952, 8.896], [6.882, 9.702, 8.465], [3.073, 1.307, 2.915], [2.977, 8.141, 10.987], [6.557, 8.036, 6.541], [5.271, 10.246, 4.247], [0.944, 6.594, 3.616], [0.427, 8.606, 5.36], [0.822, 8.102, 1.43], [0.481, 0.98, 10.562], [4.225, 5.112, 9.044]], "Si": [[9.128, 3.975, 5.801], [6.527, 0.0, 4.723], [10.149, 10.782, 2.245], [6.053, 8.301, 8.093], [0.26, 6.788, 2.145], [1.987, 9.065, 5.587], [6.781, 2.129, 2.571], [2.254, 6.391, 4.582], [0.569, 10.605, 11.008], [7.583, 8.49, 5.399], [0.766, 2.429, 9.96], [2.27, 2.46, 3.68], [9.444, 2.66, 1.667], [11.137, 1.972, 5.549], [5.799, 5.32, 9.215], [0.823, 4.02, 1.499], [5.467, 0.537, 0.336], [2.257, 8.79, 1.105], [3.554, 1.314, 9.293]], "Zr": [[3.629, 10.632, 3.089], [10.112, 10.024, 4.823], [8.008, 6.171, 3.183], [10.69, 6.607, 5.901], [2.536, 8.887, 9.06], [6.253, 2.511, 7.243], [4.857, 4.178, 4.44]]}}, "structure_relaxed_by_dft": {"cubic_cell_side_angstrom": 11.157, "positions_angstrom": {"B": [[5.941, 5.833, 0.73], [6.731, 10.895, 9.165], [0.023, 3.748, 7.743], [0.902, 6.163, 8.315]], "Ca": [[7.485, 2.864, 10.343], [2.932, 3.781, 7.278], [2.906, 5.774, 10.714], [4.081, 10.782, 6.829], [5.01, 7.289, 2.957]], "O": [[1.461, 5.744, 5.83], [4.454, 1.524, 10.633], [9.862, 6.72, 2.413], [1.977, 3.608, 2.538], [6.363, 5.401, 3.961], [9.344, 2.722, 0.131], [4.484, 8.694, 8.143], [5.47, 2.848, 3.113], [4.657, 6.068, 1.038], [10.988, 6.842, 7.749], [1.002, 4.777, 8.253], [7.171, 7.867, 3.953], [1.898, 10.378, 0.858], [7.727, 3.302, 6.14], [10.55, 0.489, 5.899], [9.121, 5.402, 4.935], [2.605, 10.396, 4.925], [0.701, 2.831, 6.75], [2.89, 7.824, 5.059], [3.562, 5.705, 3.93], [9.146, 8.125, 5.641], [8.047, 3.158, 2.441], [5.937, 0.891, 5.928], [6.532, 1.623, 1.008], [9.935, 2.871, 4.946], [4.82, 10.814, 1.474], [6.959, 6.348, 1.516], [6.652, 4.037, 8.588], [10.086, 4.473, 7.022], [9.83, 1.206, 2.271], [0.796, 9.599, 9.8], [3.1, 3.146, 4.879], [2.246, 2.327, 9.258], [10.565, 3.746, 2.199], [6.287, 10.762, 10.466], [6.967, 1.007, 8.67], [6.308, 6.849, 8.827], [0.952, 5.632, 1.211], [0.208, 10.479, 3.32], [0.971, 1.812, 4.297], [1.877, 6.873, 8.929], [10.394, 10.306, 0.735], [7.682, 10.138, 5.327], [2.111, 9.328, 7.146], [3.219, 10.919, 9.084], [3.208, 8.708, 2.414], [9.008, 9.985, 3.101], [6.333, 5.07, 10.782], [1.096, 3.465, 0.025], [7.144, 0.887, 3.53], [5.069, 3.91, 6.378], [4.303, 1.807, 7.93], [10.81, 2.954, 8.892], [6.855, 9.697, 8.452], [3.087, 1.319, 2.908], [2.984, 8.133, 10.98], [6.528, 8.031, 6.53], [5.257, 10.235, 4.245], [0.966, 6.592, 3.614], [0.417, 8.592, 5.336], [0.823, 8.118, 1.434], [0.463, 0.988, 10.572], [4.234, 5.087, 9.042]], "Si": [[9.118, 3.97, 5.778], [6.514, 11.155, 4.715], [10.146, 10.773, 2.26], [6.035, 8.29, 8.088], [0.271, 6.801, 2.15], [1.97, 9.068, 5.583], [6.774, 2.132, 2.565], [2.271, 6.388, 4.588], [0.567, 10.609, 11.014], [7.564, 8.481, 5.393], [0.744, 2.436, 9.962], [2.284, 2.471, 3.676], [9.458, 2.658, 1.697], [11.141, 1.964, 5.542], [5.811, 5.304, 9.208], [0.826, 4.03, 1.508], [5.458, 0.545, 0.337], [2.263, 8.788, 1.1], [3.54, 1.319, 9.291]], "Zr": [[3.612, 10.628, 3.085], [10.097, 10.019, 4.833], [8.017, 6.184, 3.175], [10.686, 6.595, 5.879], [2.528, 8.884, 9.055], [6.247, 2.507, 7.238], [4.878, 4.187, 4.454]]}}, "run_times": ["melt and quench on the learned potential PET-MAD-S 1.6 (with VASP's single points, to correct its pressure), 6 runs (97 to 100 atoms): 3,854 to 6,177 s each on 4 vCPUs (AMD EPYC, Intel Xeon).", "r²SCAN+rVV10 relaxation in VASP, 6 runs (97 to 100 atoms): 283 to 912 s each on 16 vCPUs (AMD EPYC, Intel Xeon).", "r²SCAN response to a field in VASP, 4 runs (98 to 100 atoms): 1,355 to 2,144 s each on 16 vCPUs (AMD EPYC, Intel Xeon).", "r²SCAN response to a field in VASP (again, by damped steps, as the Born charges had missed their sum rule), 4 runs (98 to 100 atoms): 2,669 to 5,088 s each on 16 vCPUs (AMD EPYC).", "r²SCAN+rVV10 force constants in VASP, 4 runs (98 to 100 atoms): 633 to 959 s each on 16 vCPUs (AMD EPYC).", "r²SCAN+rVV10 elastic constants in VASP, 6 runs (97 to 100 atoms): 715 to 1,220 s each on 16 vCPUs (AMD EPYC, Intel Xeon).", "HSE06 levels in VASP, 4 runs (98 to 100 atoms): 159 to 214 s each on 16 vCPUs (AMD EPYC).", "r²SCAN optical spectrum in VASP, 4 runs (98 to 100 atoms): 863 to 1,224 s each on 16 vCPUs (AMD EPYC)."]}